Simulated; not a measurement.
{"formula": "Tl3(SeH)4", "space_group": "P-1", "property": "plasma frequency and Fermi velocity", "method": {"name": "r²SCAN+rVV10", "program": "The DFT code and BoltzTraP2 26.3.1", "known_error": "In our tests on 28 metals, its plasma frequencies missed the measured ones by 13% in the median and were mostly too high, most of all in the magnets Fe and FeSn, at 1.7 and 2.6 times the measured."}, "notes": ["BoltzTraP2 interpolated the bands from 1262 irreducible k-points. The sums over the Fermi surface are at 300 K, without spin–orbit coupling. The plasma frequency is Drude's, unscreened. All electrons are taken to have one mean free path λ, which isn't calculated. Correlations that make electrons heavier are left out."], "caution": "Some of these results are doubtful; see the notes after them.", "structure": {"cell": {"a": 4.235, "b": 4.592, "c": 13.159, "alpha": 90.28, "beta": 81.27, "gamma": 84.69}, "sites": [["Tl", "1a", 0, 0, 0], ["Tl", "2i", 0.3431, 0.4901, 0.3562], ["H", "2i", -0.0016, 0.4158, 0.1789], ["H", "2i", 0.2397, 0.0106, 0.5292], ["Se", "2i", 0.1634, 0.0172, 0.6421], ["Se", "2i", 0.3297, 0.4717, 0.1367]], "relaxed_in": "r²SCAN+rVV10", "starting_structure": "a calculated one from the Alexandria database"}, "values": {"plasma_frequency_eV": 3.15, "rms_fermi_velocity_1e5_m_per_s": 7.85, "resistivity_times_mean_free_path_1e-16_ohm_m2": 39.4, "lowest_plasma_frequency_eV": 0.64, "highest_plasma_frequency_eV": 5.25, "resistivity_times_mean_free_path_along_best_axis_1e-16_ohm_m2": 14.2, "resistivity_times_mean_free_path_along_worst_axis_1e-16_ohm_m2": 860}, "ground_state": {"method": "r²SCAN+rVV10", "program": "dft", "energy_above_hull_meV_per_atom": 71, "magnetic_order": "none"}, "notes_on_the_results": {"notes": ["The plasma frequency is 5.25 eV along [1−10], 1.30 at 5° from [110] and 0.64 at 2° from the normal to the ab plane, with a root mean square of 3.15. On their own k-mesh, these sums have 0.14 states per eV and atom at the Fermi level.", "The resistivity times λ is 14.2 × 10⁻¹⁶ Ω m² along [1−10], 234 at 6° from [110] and 860 at 3° from the normal to the ab plane, with a harmonic mean of 39.4.", "Its free electrons move almost only along one direction. Such a metal often opens a gap by a Peierls distortion, which needs a larger cell or less symmetry than the relaxation allows."]}, "run_times": {"this_property": ["r²SCAN+rVV10 single point with band energies, 5 runs (11 atoms, 192 k-points): from 17 s (bands at 320 k-points) to 28 s (bands at 1,262 k-points) on 16 vCPUs (Intel Xeon), summing to 1.8 min.", "BoltzTraP2, band interpolation and Boltzmann transport, 3 runs (11 atoms, 3 bands): from 4 s (151 irreducible k-points) to 7 s (1,262 irreducible k-points) on 4 vCPUs (Intel Xeon), summing to 15 s.", "Together these used 30 vCPU-minutes."]}}